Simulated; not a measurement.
{"formula": "SrPt2Zn5", "space_group": "Immm", "property": "plasma frequency and Fermi velocity", "method": {"name": "r²SCAN", "program": "The DFT code and BoltzTraP2 26.3.1", "known_error": "In our tests on 28 metals, its plasma frequencies missed the measured ones by 13% in the median and were mostly too high, most of all in the magnets Fe and FeSn, at 1.7 and 2.6 times the measured."}, "notes": ["BoltzTraP2 interpolated the bands from 1976 irreducible k-points. The sums over the Fermi surface are at 300 K, without spin–orbit coupling. The plasma frequency is Drude's, unscreened. All electrons are taken to have one mean free path λ, which isn't calculated. Correlations that make electrons heavier are left out."], "values": {"plasma_frequency_eV": 5.26, "rms_fermi_velocity_1e5_m_per_s": 6.81, "resistivity_times_mean_free_path_1e-16_ohm_m2": 13.0, "lowest_plasma_frequency_eV": 5.01, "highest_plasma_frequency_eV": 5.6, "resistivity_times_mean_free_path_along_best_axis_1e-16_ohm_m2": 11.5, "resistivity_times_mean_free_path_along_worst_axis_1e-16_ohm_m2": 14.2}, "structure": {"cell": {"a": 4.068, "b": 7.349, "c": 9.974}, "sites": [["Sr", "2a", 0, 0, 0], ["Pt", "4j", 0.5, 0, 0.2534], ["Zn", "2d", 0.5, 0, 0.5], ["Zn", "8l", 0, 0.1841, 0.3461]], "relaxed_in": "r²SCAN", "starting_structure": "a calculated one from the Alexandria database"}, "ground_state": {"method": "r²SCAN", "program": "dft", "energy_above_hull_meV_per_atom": 68, "magnetic_order": "none"}, "notes_on_the_results": {"notes": ["The plasma frequency is 5.60 eV along a, 5.15 along c and 5.01 along b, with a root mean square of 5.26. On their own k-mesh, these sums have 0.42 states per eV and atom at the Fermi level.", "The resistivity times λ is 11.5 × 10⁻¹⁶ Ω m² along a, 13.7 along c and 14.2 along b, with a harmonic mean of 13.0."]}, "run_times": {"this_property": ["r²SCAN single point with band energies (8 atoms, 288 k-points, bands at 98 k-points): 21 s on 4 vCPUs (AMD EPYC).", "r²SCAN single point with band energies, 6 runs (8 atoms, 288 k-points): from 14 s (bands at 244 k-points) to 34 s (bands at 1,976 k-points) on 16 vCPUs (AMD EPYC), summing to 1.9 min.", "BoltzTraP2, band interpolation and Boltzmann transport, 4 runs (8 atoms, 5 bands): from 10 s (98 irreducible k-points) to 34 s (1,976 irreducible k-points) on 4 vCPUs (AMD EPYC), summing to 68 s.", "Together these used 36 vCPU-minutes."]}}